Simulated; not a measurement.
{"formula": "NiPtAg2", "space_group": "P4mm", "property": "magnetic moments under pressure", "method": {"name": "r²SCAN, from cells of slightly less and more volume with the shape and atoms relaxed, at 0 K", "program": "dft", "known_error": "In our tests of r²SCAN on three strongly magnetic metals, the net moment's fall with pressure was within 12% of the measured one in two of them, but three times too small in YFe₂, and in 29 crystals whose d ln m/d ln V was 1 or more, another meta-GGA found no magnetic order in half, and typically differed by a factor of two in the rest."}, "notes": ["The values leave out spin–orbit coupling.", "The remaining notes are on the crystal's structure and ground state.", "r²SCAN can give a metal moments that are too large, or that the real one lacks, and can choose the wrong order."], "caution": "Some of these results are doubtful; see the notes after them.", "values": {"log_moment_slope_with_log_volume": 0.89, "hydrostatic_bulk_modulus_GPa": 148}, "structure": {"cell": {"a": 2.792, "c": 7.749}, "sites": [["Ni", "1a", 0, 0, 0], ["Pt", "1b", 0.5, 0.5, 0.2097], ["Ag", "1a", 0, 0, 0.4821], ["Ag", "1b", 0.5, 0.5, 0.7604]], "relaxed_in": "r²SCAN", "starting_structure": "a calculated one from the Alexandria database"}, "ground_state": {"method": "r²SCAN", "program": "dft", "energy_above_hull_meV_per_atom": 103, "magnetic_order": "antiferromagnetic", "kind_of_order_is_decided_in_this_method": false}, "notes_on_the_results": {"notes": ["With 2% less and more volume (steps of 0.02 in ln V), and the shape and atoms relaxed, in the same magnetic order, the pressure changes by +3.13 and −2.78 GPa, which is a bulk modulus of 148 GPa. Each 1% of volume changes a by 0.28% and c by 0.44%.", "The integral of the spin density's size, which is 0.33 μB per atom, changes by −1.84% when squeezed and by +1.72% when stretched, so d ln m/d ln V is 0.89.", "Its elastic constants didn't settle whether the structure is mechanically stable, and these results are for it with its symmetry kept.", "The remaining notes are on the crystal's structure and ground state.", "The magnetic order is undecided, since the lowest states are too close to rank with confidence."]}, "run_times": {"this_property": ["r²SCAN relaxation in a fixed cell, 7 runs (16 atoms, 392 k-points, spin-polarised): from 67 s (2 steps) to 2.3 min (4 steps) on 16 vCPUs (Intel Xeon), summing to 11 min."]}}